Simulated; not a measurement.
{"formula": "NaAg2TeCl8", "space_group": "P2/m", "property": "relaxed structure and formation energy", "method": {"name": "r²SCAN+rVV10", "program": "dft", "known_error": "On compounds with a large volume per atom in our tests, it missed measured formation enthalpies by 0.06 eV per atom and volumes by 1.7% on average. Its competing phases and elements may have used any of our builds. Put on one zero, their energies agreed within 0.13 meV per atom in nine of ten, but about one magnetic run in fifty ended in another state."}, "notes": ["A learned potential took the relaxation's first steps, and DFT finished it. No distortion of lower symmetry was looked for, except any that an order of spins or orbitals brings, so the crystal may be unstable against one.", "The values with spin–orbit coupling rest on a further run, with no atom moved and the spins started along c. All the others leave it out.", "The hull is built from a list of measured and predicted phases of these elements, in the same method. Most of those were relaxed by a learned potential and then loosely by DFT, which in a few left the potential's cell as it was.", "In our tests the cohesive energies of 22 transition metals missed by 0.4 eV per atom on average, and a compound carries its elements' errors in proportion.", "The states at the Fermi level are averaged over about 0.1 eV.", "A label such as Cl1 counts that element's sites, in the structure's order.", "The formation energy is relative to bcc Na, fcc Ag, trigonal Te and Cl₂ molecules.", "Our list of phases has no other structure of this formula, so none was compared.", "Without a U, r²SCAN+rVV10 can turn an insulating oxide or halide with moments into a metal.", "r²SCAN+rVV10 can give a metal moments that are too large, or that the real one lacks, and can choose the wrong order."], "caution": "Some of these results are doubtful; see the notes after them.", "structure": {"cell": {"a": 6.054, "b": 7.771, "c": 6.455, "beta": 94.63}, "sites": [["Na", "1a", 0, 0, 0], ["Ag", "2l", 0.5, 0.238, 0.5], ["Te", "1b", 0, 0.5, 0], ["Cl", "2m", 0.251, 0, 0.3621], ["Cl", "2n", 0.2689, 0.5, 0.3448], ["Cl", "4o", 0.2346, 0.269, 0.8485]], "relaxed_in": "r²SCAN+rVV10", "before_relaxation": {"source": "a calculated one from the Alexandria database", "space_group": "P2/m", "cell": {"a": 6.364, "b": 7.913, "c": 6.699, "beta": 96.94}, "sites": [["Na", "1a", 0, 0, 0], ["Ag", "2l", 0.5, 0.2422, 0.5], ["Te", "1b", 0, 0.5, 0], ["Cl", "2m", 0.2681, 0, 0.3583], ["Cl", "2n", 0.2847, 0.5, 0.3362], ["Cl", "4o", 0.2133, 0.273, 0.8475]]}}, "values": {"formation_energy_eV_per_atom": -0.909, "energy_above_hull_meV_per_atom": 50, "cohesive_energy_eV_per_atom": 2.61, "band_gap_eV": 0.0, "states_at_fermi_level_per_eV_per_atom": 0.22, "unenhanced_sommerfeld_coefficient_mJ_per_K2_per_mol_of_atoms": 0.51, "density_g_per_cm3": 3.57, "volume_Å3_per_atom": 25.22, "magnetic_order": "ferromagnetic", "kind_of_order_is_decided_in_this_method": false, "net_moment_μB_per_formula_unit": 1.0, "formation_energy_with_spin_orbit_eV_per_atom": -0.904, "band_gap_with_spin_orbit_eV": 0.0, "states_at_fermi_level_with_spin_orbit_per_eV_per_atom": 0.22, "dimensions_of_bonding": 3, "is_polar": false, "nearest_neighbours_Å": {"Ag–Cl": 2.5, "Te–Cl": 2.53, "Na–Cl": 2.68}, "neighbours": {"Na": "6 Cl (2 at 2.68 and 4 at 2.75 Å) [NaCl₆ octahedron, angles 81 to 99°]", "Ag": "6 Cl (2 at 2.50, 2 at 2.62 and 2 at 2.88 Å) [AgCl₆ octahedron, uneven bonds, angles 78 to 99°]", "Te": "6 Cl (4 at 2.53 and 2 at 2.65 Å) [TeCl₆ octahedron]", "Cl1": "2 Ag at 2.50 Å and 1 Na at 2.68 Å", "Cl2": "2 Ag at 2.62 Å and 1 Te at 2.65 Å", "Cl3": "1 Te at 2.53 Å, 1 Na at 2.75 Å and 1 Ag at 2.88 Å"}, "shortest_distances_of_other_pairs_Å": {"Ag–Ag": 3.7}, "lowest_mixture_of_other_formulas": [{"formula": "TeCl4", "space_group": "C2/c", "share_of_atoms": 0.417, "formation_energy_eV_per_atom": -0.803, "structure_is_from": "the Materials Project"}, {"formula": "Ag3Cl5", "space_group": "C2/m", "share_of_atoms": 0.222, "formation_energy_eV_per_atom": -0.621, "structure_is_by_analogy": true}, {"formula": "Ag3Cl4", "space_group": "P-1", "share_of_atoms": 0.194, "formation_energy_eV_per_atom": -0.66, "structure_is_by_analogy": true}, {"formula": "NaCl", "space_group": "Fm-3m", "share_of_atoms": 0.167, "formation_energy_eV_per_atom": -2.147, "structure_is_from": "the Materials Project"}], "energy_above_that_mixture_meV_per_atom": 50}, "notes_on_the_results": {"notes": ["Another state ties with parallel spins, which are shown by convention.", "Through its 6 Cl, Na shares edges with 2 Te, and corners with 8 Ag. Through its 6 Cl, Ag shares edges with 2 Ag, and corners with 4 Na and 4 Te. Through its 6 Cl, Te shares edges with 2 Na, and corners with 8 Ag.", "The crystal's strongest bonds, judged by their lengths, formed layers before its relaxation, and now form a three-dimensional network. A bond that joins them, Ag–Cl, has shortened from 3.14 to 2.88 Å.", "The magnetic order is undecided, since the lowest states are too close to rank with confidence.", "Its Fermi level lies about 0.3 eV below a gap of about 1.3 eV, with 1 hole between them for every 12 atoms."]}, "run_times": {"relaxation_and_ground_state": ["The learned potential PET-MAD, first guess at the structure, which DFT may not use (12 atoms): 12 s on 4 vCPUs (AMD EPYC).", "r²SCAN+rVV10 single point, 2 runs (12 atoms): 12 s (90 k-points, light settings) and 37 s (36 k-points, spin-polarised) on 4 vCPUs (Intel Xeon).", "r²SCAN+rVV10 single point, 22 runs (spin-polarised): from 10 s (12 atoms, 90 k-points, light settings) to 43 s (24 atoms, 144 k-points) on 16 vCPUs, summing to 7.1 min.", "r²SCAN+rVV10 relaxation (12 atoms, 126 k-points, spin-polarised, 8 steps): 41 s on 16 vCPUs (Intel Xeon).", "r²SCAN+rVV10 single point with band energies, 2 runs (12 atoms, 288 k-points, spin-polarised): 31 s (bands at 26 k-points) and 42 s (bands at 232 k-points) on 16 vCPUs (Intel Xeon).", "r²SCAN+rVV10 single point with density of states (12 atoms, 60 k-points, 480-point k-mesh for the density of states, spin-polarised): 22 s on 16 vCPUs (AMD EPYC).", "r²SCAN+rVV10+SOC single point with density of states (12 atoms, 60 k-points, 480-point k-mesh for the density of states): 5.0 min on 16 vCPUs (Intel Xeon).", "Together these used 3.9 vCPU-hours."]}}